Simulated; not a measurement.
{"formula": "Ca3GeO", "space_group": "Pnma", "property": "electric field gradients and quadrupole couplings", "method": {"name": "r²SCAN", "program": "dft", "known_error": "In our tests on 74 crystals, 83 quadrupole couplings of various elements lay typically 10% from the measured ones, and within 25% four times in five, though small ones can be far off."}, "notes": ["The gradients are for atoms at rest. Vzz is the tensor's principal value of largest size. A coupling is the size of eQVzz/h, for the isotope's tabulated quadrupole moment Q (Stone, IAEA, INDC(NDS)-0833, 2021). A site's number counts its element's sites in the structure's order."], "caution": "Some of these results are doubtful; see the notes after them.", "values": {"sites": {"Ca1": {"Vzz_1e21_V_per_m2": -3.55, "asymmetry": 0.08, "isotope": "43Ca", "quadrupole_coupling_size_MHz": 3.5, "highest_NQR_line_MHz": 0.75}, "Ca2": {"Vzz_1e21_V_per_m2": -3.61, "asymmetry": 0.05, "isotope": "43Ca", "quadrupole_coupling_size_MHz": 3.56, "highest_NQR_line_MHz": 0.763}, "Ge": {"Vzz_1e21_V_per_m2": -1.71, "asymmetry": 0.8, "isotope": "73Ge", "quadrupole_coupling_size_MHz": 8.1, "highest_NQR_line_MHz": 1.28}, "O": {"Vzz_1e21_V_per_m2": 0.062, "asymmetry": 0.87, "Vzz_axis": "at 36° to its shortest bond (to Ca)", "isotope": "17O", "quadrupole_coupling_size_MHz": 0.038, "highest_NQR_line_MHz": 0.01}}}, "structure": {"cell": {"a": 6.649, "b": 9.413, "c": 6.669}, "sites": [["Ca", "4c", 0.002, 0.25, 0.0384], ["Ca", "8d", 0.2353, 0.0195, 0.7352], ["Ge", "4c", 0.4934, 0.25, -0.0011], ["O", "4a", 0, 0, 0]], "relaxed_in": "r²SCAN", "starting_structure": "a measured one from the Crystallography Open Database"}, "ground_state": {"method": "r²SCAN", "program": "dft", "energy_above_hull_meV_per_atom": 0, "magnetic_order": "none"}, "notes_on_the_results": {"notes": ["By Löwdin's projections, O's p orbital along the axis of Vzz holds 1.69 electrons, and the two across it 1.69 each on average. These counts move charge from anions to cations, so they compare only between sites with like neighbours, and to about 0.03 electron. So small an imbalance says little about the gradient.", "Where the asymmetry is near 1, Vzz's sign and axis say little.", "The remaining notes are on the crystal's structure and ground state.", "In r²SCAN, a gap as narrow as this crystal's is often half the real one, or less."]}, "run_times": {"this_property": ["r²SCAN single point with electric field gradients (20 atoms, 96 k-points): 30 s on 4 vCPUs (AMD EPYC).", "r²SCAN single point (20 atoms, 96 k-points): 50 s on 4 vCPUs (AMD EPYC).", "Together these used 5.3 vCPU-minutes."]}}